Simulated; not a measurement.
{"formula": "Ca2Nb2O7", "space_group": "Fd-3m", "property": "point defect", "of": {"defect": "O vacancy", "site": ["O", "8a", 0.125, 0.125, 0.125]}, "method": {"name": "r²SCAN supercell at one k-point, searched from several starting structures in PBEsol, relaxed in VASP, given its energies by single points in our DFT code, corrected for its size, and set against HSE06's band edges", "program": "VASP 6.6.1 for the supercells' structures, with our DFT code for their energies, our DFT code for the band edges and the permittivity, and pydefect 0.10.1 for the correction", "known_error": "Seven anion vacancies' levels were 0.6 eV from measured ones on average; formation energies were 0.5 eV off for Schottky and Frenkel pairs, nearly all in halides, and a like calculation of neutral oxygen vacancies was 0.8 eV off. All those tests but the oxygen vacancies' had VASP's energies for the supercells, and not our DFT code's. The cells weren't relaxed again in our DFT code, which would usually change the energies only slightly."}, "notes": ["In such a compound of Nb, HSE06's gap may be too wide as well as too narrow, and the levels' depths err with it. The edges' error also passes into the formation energies of charged states, and of those with a shallow or localised carrier.", "The remaining notes are on the crystal's structure and ground state.", "A real form can lie above another if it is made at high pressure or temperature. DFT can also misrank two forms, as r²SCAN puts rutile above anatase, and hcp Co above bcc.", "The gap in r²SCAN is typically 20 to 30% too narrow, by our tests."], "caution": "Some of these results are doubtful; see the notes after them.", "values": {"host_band_gap_eV": 2.92, "stable_charges": [2, 0], "further_charges_may_be_stable": true, "transition_levels": [{"charges": "+2/0", "above_valence_band_eV": 2.56, "below_conduction_band_eV": 0.36}], "formation_energy_with_fermi_level_at_valence_band_top_eV": {"+2": -3.48, "+1": -0.71, "0": 1.64}, "formation_energy_with_fermi_level_in_mid_gap_eV": -0.56, "growth_for_these_energies": {"favours_the_defect": "most", "chemical_potentials_from_elements_at_0_K_eV": {"O": -3.33}, "in_equilibrium_with": ["the phases into which the crystal would decompose, in its place", "solid CaNb₂O₆ from the Materials Project", "solid Ca₄Nb₂O₉ from the Materials Project", "solid Ca₅Nb₅O₁₇ from the Materials Project"]}, "opposite_growth": {"chemical_potentials_from_elements_at_0_K_eV": {"O": -1.1}, "in_equilibrium_with": ["the phases into which the crystal would decompose, in its place", "O₂ gas at 1000 K and 1 bar"], "adds_to_formation_energy_eV": 2.23}}, "structure": {"origin_choice": 2, "cell": {"a": 10.435}, "sites": [["Ca", "16c", 0, 0, 0], ["Nb", "16d", 0.5, 0.5, 0.5], ["O", "8a", 0.125, 0.125, 0.125], ["O", "48f", 0.4325, 0.125, 0.125]], "relaxed_in": "r²SCAN", "starting_structure": "a calculated one from the Materials Project"}, "ground_state": {"method": "r²SCAN", "program": "our DFT code", "energy_above_hull_meV_per_atom": 40, "magnetic_order": "none"}, "notes_on_the_results": {"notes": ["The perfect crystal gains by a distortion that a defect or a carrier set off in another calculation, so it is probably unstable at 0 K, and these numbers are for the undistorted form.", "Charges from +2 to 0 were calculated, in a supercell of 88 atoms whose images lie 10.4 Å apart. There, at one mean-value k-point, away from Γ, VASP relaxed seven defect structures with PBEsol, and then, with r²SCAN, the best at each charge that the defect held. A relaxation stops, often at its first step in the second functional, once it is predicted to gain under 4 meV more in the first or 8 meV in the second, and that gain is counted. One that runs out of steps may have up to 50 meV left. The size correction (after Kumagai and Oba) uses a static permittivity taken as over 200. In our DFT code's perturbation theory with r²SCAN a polar vibration is imaginary, at 76i cm⁻¹, so the crystal has no static permittivity of its own, and that vibration is taken as real and very soft. Of two sites it is on the one that is lowest at a charge of +2, by 1.17 eV in PBEsol. Its other charges were started only there, and on another site its levels may differ.", "Aligned by the mean electrostatic potential, HSE06's valence-band top lies 0.67 eV below r²SCAN's, and its conduction-band bottom 0.34 eV above r²SCAN's, whose gap is 1.92 eV with the supercell's settings. Unless it is said below, a deep level stays put while those edges move, so its depth changes by that edge's shift.", "The formation energies and levels are from single points in our DFT code with r²SCAN, at the same k-point, on the structures that VASP relaxed: the perfect cell's and the defect's at charges of +2, +1 and 0, and also as the trapped electron distorts it. The elements' energies are our DFT code's too, as the chemical potentials are. The structures, the spins, the orbitals that decide which states count and the relaxation that follows a capture are VASP's. So are r²SCAN's own gap and band edges above.", "The level (+2/0) takes more than one electron at once (negative U), and there the charge +1 lies 0.21 eV higher.", "At a charge of +2, its 4 nearest Ca (at first 2.26 Å away) move about 0.25 Å outwards. At a charge of 0, its 4 nearest Ca (at first 2.26 Å away) move about 0.25 Å outwards.", "These energies put the crystal 20 meV per atom above its competing phases of other formulas, which is within the functional's error, so it is taken as level with them, which narrows the chemical potentials' range or fixes them.", "At a charge of 0 the defect can capture a hole from the valence-band top, which frees 2.35 eV. Its luminescence isn't settled, since with the atoms held the charge of +1 didn't stay on the defect, so these numbers are only for information. The atoms then move, by 4.4 amu^½ Å in mass-weighted distance, and give 1.18 eV to phonons, so the emission peaks at 1.17 eV. Of that relaxation, 0.27 eV is the correction for the cell's size, mostly for the ions' polarisation beyond it. The motion and its forces are only those within the cell. By the forces that set off that motion, the phonons' mean energy is 48 meV, and so the Huang–Rhys factor is 24. That makes the band 0.56 eV wide at half its height in the cold, and 0.66 eV at 300 K. The two states' parabolas cross 0.29 eV up, which is the classical barrier to capture without light. Any error in HSE06's gap passes into these energies. This capture is at the level (+1/0), 2.35 eV above the valence-band top and 0.58 eV below the conduction-band bottom. That isn't among the levels above, since the state at a charge of +1 misses being stable by 0.21 eV where it comes nearest. In that state, with one unpaired electron and 64% of the atoms' spin on two Nb, its 4 nearest Ca (at first 2.26 Å away) move about 0.25 Å outwards.", "No run was made at a negative charge, since the search stops where PBEsol shows no level of the defect's own for more electrons, so such a state isn't ruled out.", "O₂ is taken as no richer than at 1000 K and 1 bar, and all else is at 0 K. With the Fermi level less than 1.74 eV above the valence-band top its energy is below zero, so it would form until it had pushed the Fermi level back.", "The remaining notes are on the crystal's structure and ground state.", "The crystal lies 40 meV per atom above another structure of this formula, in space group Pna2_1."]}, "run_times": {"this_property": ["Our DFT code, r²SCAN single point, 6 runs: from 6 s (22 atoms, 3×3×3 k-mesh) to 86 s (87 atoms, 1 k-point, spin-polarised, charged cell) on 4 vCPUs (Intel Xeon), summing to 4.6 min.", "Our DFT code, HSE06 single point (22 atoms, 3×3×3 k-mesh): 26 s on 16 vCPUs (AMD EPYC).", "Our DFT code, r²SCAN single point with band energies, 2 runs (22 atoms, 4×4×4 k-mesh): 14 s (bands at 4 k-points) and 16 s (bands at 14 k-points) on 4 vCPUs.", "Our DFT code, r²SCAN DFPT Γ-point phonons, permittivity and Born charges with their ground state (22 atoms, 4×4×4 k-mesh, further k-points of its own for the field's response): 47 s on 16 vCPUs (AMD EPYC).", "pydefect, finite-size charge corrections, 14 runs: 2 to 7 s each on 4 vCPUs, summing to 45 s.", "Its runs, timed or not, include those on the perfect crystal, and any on an element, but not those behind its hull of competing phases."]}}